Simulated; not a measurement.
{"series": "Ions by the loss of NCO from MCl3(NCO), in the gas", "what_changes": "the central atom, M", "about": "These values are gathered from the members' own records, and the series may have further members that aren't given here. A pair of members is compared in the methods that have both. The methods disagree on it if two put it in opposite orders, each by more than any stated margin, and it's otherwise too close to tell if one is within that margin. Signs are counted likewise. A percentage is null where the mean size is within the margin. Agreement between methods doesn't show that they're right.", "quantities": [{"quantity": "the threshold at 0 K of dissociative attachment, with the electron on what is lost, in eV", "methods_and_checks": ["A threshold is the least energy that an electron has to bring for the parts at rest, with no barrier or resonance calculated, and a negative one means that the step gives out energy. Single points in PySCF, in a triple-zeta basis with diffuse functions (quadruple zeta for CCSD(T)), on ωB97X-D3(BJ) structures, with a shared spin–orbit shift and, unless the value is vertical, zero-point energy. A member may never have been made. Each ion has the lowest form that any start reached. Other isomers weren't searched for, and may lie lower. Thresholds of attachment aren't checked against measurements."], "members": [{"member": "e⁻ + TiCl3(NCO) → TiCl3 + NCO⁻", "ωB97M-V": 0.27, "PBE0-D3(BJ)": 0.56, "r²SCAN-D4": 0.87, "B2GP-PLYP-D3(BJ)": 0.71, "CCSD(T)": 0.62}, {"member": "e⁻ + ZrCl3(NCO) → ZrCl3 + NCO⁻", "ωB97M-V": 1.48, "PBE0-D3(BJ)": 1.58, "r²SCAN-D4": 1.62, "B2GP-PLYP-D3(BJ)": 1.61, "CCSD(T)": 1.48}, {"member": "e⁻ + HfCl3(NCO) → HfCl3 + NCO⁻", "ωB97M-V": 1.94, "PBE0-D3(BJ)": 1.99, "r²SCAN-D4": 2.02, "B2GP-PLYP-D3(BJ)": 2.03, "CCSD(T)": 1.87}, {"member": "e⁻ + VCl3(NCO) → VCl3 + NCO⁻", "note": "ωB97M-V is 0.37 eV from CCSD(T) for this value, so the main value is unsure. CCSD(T) is unsure, since its triples move it by 0.75 eV for this value.", "ωB97M-V": -0.5, "PBE0-D3(BJ)": -0.2, "r²SCAN-D4": 0.19, "B2GP-PLYP-D3(BJ)": 0.03, "CCSD(T)": -0.14}, {"member": "e⁻ + SiCl3(NCO) → SiCl3 + NCO⁻", "ωB97M-V": 1.63, "PBE0-D3(BJ)": 1.53, "r²SCAN-D4": 1.48, "B2GP-PLYP-D3(BJ)": 1.56, "CCSD(T)": 1.55}, {"member": "e⁻ + GeCl3(NCO) → GeCl3 + NCO⁻", "ωB97M-V": 0.37, "PBE0-D3(BJ)": 0.39, "r²SCAN-D4": 0.33, "B2GP-PLYP-D3(BJ)": 0.44, "CCSD(T)": 0.44}, {"member": "e⁻ + SnCl3(NCO) → SnCl3 + NCO⁻", "ωB97M-V": -0.01, "PBE0-D3(BJ)": -0.01, "r²SCAN-D4": -0.06, "B2GP-PLYP-D3(BJ)": 0.0, "CCSD(T)": 0.02}], "agreement": {"margin": 0.05, "all methods": {"on_each_member's_sign": {"agree": 5, "disagree": 1, "too_close_to_tell": 1}, "on_each_pair's_order": {"agree": 18, "disagree": 3}}, "PBE0-D3(BJ) against ωB97M-V": {"on_each_member's_sign": {"agree": 6, "disagree": 0, "too_close_to_tell": 1}, "on_each_pair's_order": {"agree": 19, "disagree": 1, "too_close_to_tell": 1}, "mean_difference": 0.0943, "mean_absolute_difference_as_percent_of_the_mean_size": 13.9, "mean_absolute_difference_in_changes_between_members_as_percent_of_their_mean_size": 15.7}, "r²SCAN-D4 against ωB97M-V": {"on_each_member's_sign": {"agree": 5, "disagree": 1, "too_close_to_tell": 1}, "on_each_pair's_order": {"agree": 18, "disagree": 3}, "mean_difference": 0.181, "mean_absolute_difference_as_percent_of_the_mean_size": 28.2, "mean_absolute_difference_in_changes_between_members_as_percent_of_their_mean_size": 33.9}, "B2GP-PLYP-D3(BJ) against ωB97M-V": {"on_each_member's_sign": {"agree": 5, "disagree": 0, "too_close_to_tell": 2}, "on_each_pair's_order": {"agree": 18, "disagree": 1, "too_close_to_tell": 2}, "mean_difference": 0.171, "mean_absolute_difference_as_percent_of_the_mean_size": 21.6, "mean_absolute_difference_in_changes_between_members_as_percent_of_their_mean_size": 23.0}, "CCSD(T) against ωB97M-V": {"on_each_member's_sign": {"agree": 6, "disagree": 0, "too_close_to_tell": 1}, "on_each_pair's_order": {"agree": 20, "disagree": 1}, "mean_difference": 0.0943, "mean_absolute_difference_as_percent_of_the_mean_size": 15.5, "mean_absolute_difference_in_changes_between_members_as_percent_of_their_mean_size": 18.9}}}, {"quantity": "the threshold at 0 K of dissociative ionisation, in eV", "methods_and_checks": ["A threshold is the least energy that an electron has to bring for the parts at rest, with no barrier or resonance calculated, and a negative one means that the step gives out energy. Single points in PySCF, in a triple-zeta basis with diffuse functions (quadruple zeta for CCSD(T)), on ωB97X-D3(BJ) structures, with a shared spin–orbit shift and, unless the value is vertical, zero-point energy. A member may never have been made. Each ion has the lowest form that any start reached. Other isomers weren't searched for, and may lie lower. The check that follows covers only the members that are marked as within it. On 16 measured thresholds of dissociative ionisation (of halomethanes, three hydrides and three carbonyls), ωB97M-V is off by a mean of 0.25 eV (2.1%), which passes the limit of 3% that was set beforehand, as do its trends."], "members": [{"member": "e⁻ + TiCl3(NCO) → TiCl3⁺ + NCO + 2 e⁻", "ωB97M-V": 12.93, "PBE0-D3(BJ)": 12.95, "r²SCAN-D4": 12.89, "B2GP-PLYP-D3(BJ)": 13.06, "CCSD(T)": 13.05}, {"member": "e⁻ + ZrCl3(NCO) → ZrCl3⁺ + NCO + 2 e⁻", "ωB97M-V": 12.85, "PBE0-D3(BJ)": 12.81, "r²SCAN-D4": 12.74, "B2GP-PLYP-D3(BJ)": 13.03, "CCSD(T)": 12.95}, {"member": "e⁻ + HfCl3(NCO) → HfCl3⁺ + NCO + 2 e⁻", "ωB97M-V": 13.2, "PBE0-D3(BJ)": 13.15, "r²SCAN-D4": 13.14, "B2GP-PLYP-D3(BJ)": 13.38, "CCSD(T)": 13.25}, {"member": "e⁻ + SiCl3(NCO) → SiCl3⁺ + NCO + 2 e⁻", "ωB97M-V": 12.86, "PBE0-D3(BJ)": 12.89, "r²SCAN-D4": 12.81, "B2GP-PLYP-D3(BJ)": 12.99, "CCSD(T)": 12.96}, {"member": "e⁻ + GeCl3(NCO) → GeCl3⁺ + NCO + 2 e⁻", "ωB97M-V": 12.34, "PBE0-D3(BJ)": 12.33, "r²SCAN-D4": 12.28, "B2GP-PLYP-D3(BJ)": 12.5, "CCSD(T)": 12.46}, {"member": "e⁻ + SnCl3(NCO) → SnCl3⁺ + NCO + 2 e⁻", "ωB97M-V": 12.14, "PBE0-D3(BJ)": 12.1, "r²SCAN-D4": 12.07, "B2GP-PLYP-D3(BJ)": 12.27, "CCSD(T)": 12.25}], "agreement": {"margin": 0.05, "all methods": {"on_each_member's_sign": {"agree": 6, "disagree": 0}, "on_each_pair's_order": {"agree": 13, "disagree": 0, "too_close_to_tell": 2}}, "PBE0-D3(BJ) against ωB97M-V": {"on_each_member's_sign": {"agree": 6, "disagree": 0}, "on_each_pair's_order": {"agree": 14, "disagree": 0, "too_close_to_tell": 1}, "mean_difference": -0.015, "mean_absolute_difference_as_percent_of_the_mean_size": 0.2, "mean_absolute_difference_in_changes_between_members_as_percent_of_their_mean_size": 8.6}, "r²SCAN-D4 against ωB97M-V": {"on_each_member's_sign": {"agree": 6, "disagree": 0}, "on_each_pair's_order": {"agree": 14, "disagree": 0, "too_close_to_tell": 1}, "mean_difference": -0.065, "mean_absolute_difference_as_percent_of_the_mean_size": 0.5, "mean_absolute_difference_in_changes_between_members_as_percent_of_their_mean_size": 5.8}, "B2GP-PLYP-D3(BJ) against ωB97M-V": {"on_each_member's_sign": {"agree": 6, "disagree": 0}, "on_each_pair's_order": {"agree": 13, "disagree": 0, "too_close_to_tell": 2}, "mean_difference": 0.152, "mean_absolute_difference_as_percent_of_the_mean_size": 1.2, "mean_absolute_difference_in_changes_between_members_as_percent_of_their_mean_size": 6.1}, "CCSD(T) against ωB97M-V": {"on_each_member's_sign": {"agree": 6, "disagree": 0}, "on_each_pair's_order": {"agree": 14, "disagree": 0, "too_close_to_tell": 1}, "mean_difference": 0.1, "mean_absolute_difference_as_percent_of_the_mean_size": 0.8, "mean_absolute_difference_in_changes_between_members_as_percent_of_their_mean_size": 5.9}}}, {"quantity": "the threshold at 0 K of dissociative attachment, with the electron on what remains, in eV", "methods_and_checks": ["A threshold is the least energy that an electron has to bring for the parts at rest, with no barrier or resonance calculated, and a negative one means that the step gives out energy. Single points in PySCF, in a triple-zeta basis with diffuse functions (quadruple zeta for CCSD(T)), on ωB97X-D3(BJ) structures, with a shared spin–orbit shift and, unless the value is vertical, zero-point energy. A member may never have been made. Each ion has the lowest form that any start reached. Other isomers weren't searched for, and may lie lower. Thresholds of attachment aren't checked against measurements."], "members": [{"member": "e⁻ + TiCl3(NCO) → TiCl3⁻ + NCO", "note": "ωB97M-V is 0.66 eV from CCSD(T) for this value, so the main value is unsure. CCSD(T) is unsure, since its triples move it by 0.97 eV for this value.", "ωB97M-V": 1.58, "PBE0-D3(BJ)": 1.94, "r²SCAN-D4": 2.39, "B2GP-PLYP-D3(BJ)": 2.31, "CCSD(T)": 2.24}, {"member": "e⁻ + ZrCl3(NCO) → ZrCl3⁻ + NCO", "note": "The methods disagree on the spin of ZrCl3⁻: the triplet is lower in PBE0-D3(BJ), by up to 0.02 eV. The relaxed ZrCl3⁻ is taken as the singlet in every method. In the reference determinant of B2GP-PLYP-D3(BJ), ZrCl3⁻ is a mixture of spins (⟨S²⟩ is 0.62, against 0.00 for a pure singlet), which makes B2GP-PLYP-D3(BJ) less sure.", "ωB97M-V": 3.54, "PBE0-D3(BJ)": 3.71, "r²SCAN-D4": 3.68, "B2GP-PLYP-D3(BJ)": 3.91, "CCSD(T)": 3.61}, {"member": "e⁻ + HfCl3(NCO) → HfCl3⁻ + NCO", "ωB97M-V": 4.09, "PBE0-D3(BJ)": 4.21, "r²SCAN-D4": 4.26, "B2GP-PLYP-D3(BJ)": 4.29, "CCSD(T)": 4.0}, {"member": "e⁻ + SiCl3(NCO) → SiCl3⁻ + NCO", "ωB97M-V": 2.08, "PBE0-D3(BJ)": 2.15, "r²SCAN-D4": 2.14, "B2GP-PLYP-D3(BJ)": 2.31, "CCSD(T)": 2.22}, {"member": "e⁻ + GeCl3(NCO) → GeCl3⁻ + NCO", "ωB97M-V": -0.02, "PBE0-D3(BJ)": 0.06, "r²SCAN-D4": -0.03, "B2GP-PLYP-D3(BJ)": 0.23, "CCSD(T)": 0.17}, {"member": "e⁻ + SnCl3(NCO) → SnCl3⁻ + NCO", "ωB97M-V": -0.62, "PBE0-D3(BJ)": -0.59, "r²SCAN-D4": -0.68, "B2GP-PLYP-D3(BJ)": -0.54, "CCSD(T)": -0.53}], "agreement": {"margin": 0.05, "all methods": {"on_each_member's_sign": {"agree": 5, "disagree": 0, "too_close_to_tell": 1}, "on_each_pair's_order": {"agree": 14, "disagree": 1}}, "PBE0-D3(BJ) against ωB97M-V": {"on_each_member's_sign": {"agree": 5, "disagree": 0, "too_close_to_tell": 1}, "on_each_pair's_order": {"agree": 15, "disagree": 0}, "mean_difference": 0.138, "mean_absolute_difference_as_percent_of_the_mean_size": 7.0, "mean_absolute_difference_in_changes_between_members_as_percent_of_their_mean_size": 5.7}, "r²SCAN-D4 against ωB97M-V": {"on_each_member's_sign": {"agree": 5, "disagree": 0, "too_close_to_tell": 1}, "on_each_pair's_order": {"agree": 14, "disagree": 1}, "mean_difference": 0.185, "mean_absolute_difference_as_percent_of_the_mean_size": 10.5, "mean_absolute_difference_in_changes_between_members_as_percent_of_their_mean_size": 14.3}, "B2GP-PLYP-D3(BJ) against ωB97M-V": {"on_each_member's_sign": {"agree": 5, "disagree": 0, "too_close_to_tell": 1}, "on_each_pair's_order": {"agree": 14, "disagree": 0, "too_close_to_tell": 1}, "mean_difference": 0.31, "mean_absolute_difference_as_percent_of_the_mean_size": 15.6, "mean_absolute_difference_in_changes_between_members_as_percent_of_their_mean_size": 10.9}, "CCSD(T) against ωB97M-V": {"on_each_member's_sign": {"agree": 5, "disagree": 0, "too_close_to_tell": 1}, "on_each_pair's_order": {"agree": 14, "disagree": 0, "too_close_to_tell": 1}, "mean_difference": 0.177, "mean_absolute_difference_as_percent_of_the_mean_size": 10.4, "mean_absolute_difference_in_changes_between_members_as_percent_of_their_mean_size": 12.0}}}]}